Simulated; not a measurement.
{"formula": "IrSF", "space_group": "P3m1", "property": "Pockels effect", "method": {"name": "r²SCAN perturbation theory for χ⁽²⁾, the Raman tensors and the Born charges, and r²SCAN+rVV10 finite displacements for the vibrations at Γ, in a clamped cell at 0 K and at low optical frequency", "program": "The DFT code, with our own scripts for combining those by Veithen, Gonze and Ghosez's formula", "known_error": "In our tests on three crystals whose gaps in r²SCAN are under 1.5 eV, CdSe's r was 0.9 times the measured one, GaAs's 1.4 times, and CuCl's had the wrong sign."}, "notes": ["r is in Voigt's notation, with x along a and z along c. Symmetry gives the entries that aren't listed, and all change sign in the inverted crystal.", "Each largest value is over all polarisations of the light and directions of the field. The field's sense, which isn't given, is the one that makes r positive, and its parts' signs follow that.", "A field E changes the refractive index n by −n³rE/2.", "The values leave out spin–orbit coupling.", "The remaining notes are on the crystal's structure and ground state.", "In our tests on compounds of Rh, Ir, Pd, Pt or Au with oxygen or a halogen, the gap in r²SCAN+rVV10 was typically 30 to 50% narrower than HSE06's, which may itself be too wide.", "With spin–orbit coupling a gap in r²SCAN+rVV10 is usually too narrow, so it needn't be nearer the real one than the gap without."], "values": {"largest_r_pm_per_V": 5.72, "largest_n3r_pm_per_V": 171, "largest_n3r_over_the_permittivity_along_the_field_pm_per_V": 17.6, "of_the_largest_r": {"light_polarised": "at θ = 61° from z and φ = −30° from x", "field": "at θ = 88° from z and φ = −30° from x", "electrons_part_pm_per_V": 2.77, "ions_part_pm_per_V": 2.95, "clamped_permittivity_along_the_field": 18.8, "vibrations_that_give_most": [{"frequency_cm-1": 249, "part_pm_per_V": 2.62, "kinetic_energy": "91% on F"}]}, "of_the_largest_n3r": {"light_polarised": "at θ = 80° from z and φ = −30° from x", "field": "at θ = 70° from z and φ = −30° from x", "refractive_index": 3.224, "r_pm_per_V": 5.1, "electrons_part_pm_per_V": 2.22, "ions_part_pm_per_V": 2.87, "vibrations_that_give_most": [{"frequency_cm-1": 249, "part_pm_per_V": 2.4, "kinetic_energy": "91% on F"}, {"frequency_cm-1": 325, "part_pm_per_V": 0.42, "kinetic_energy": "91% on F"}]}, "of_the_largest_n3r_over_the_permittivity": {"light_polarised": "at θ = 87° from z and φ = −30° from x", "field": "at θ = 15° from z and φ = −30° from x", "refractive_index": 3.286, "r_pm_per_V": 2.93, "electrons_part_pm_per_V": 1.14, "ions_part_pm_per_V": 1.79, "clamped_permittivity_along_the_field": 5.89, "vibrations_that_give_most": [{"frequency_cm-1": 325, "part_pm_per_V": 1.19, "kinetic_energy": "91% on F"}, {"frequency_cm-1": 249, "part_pm_per_V": 0.63, "kinetic_energy": "91% on F"}]}, "r_pm_per_V": {"r33": 5.41, "r22": -3.84, "r51": -3.28, "r13": -1.9}, "electrons_parts_pm_per_V": {"r33": 7.11, "r22": -1.63, "r51": -1.84, "r13": -0.7}, "ions_parts_pm_per_V": {"r33": -1.7, "r22": -2.21, "r51": -1.45, "r13": -1.2}, "refractive_indices_for_light_polarised": {"across c": 3.294, "along c": 2.036}}, "structure": {"cell": {"a": 3.35, "c": 4.697}, "sites": [["Ir", "1a", 0, 0, 0], ["S", "1b", "1/3", "2/3", 0.241], ["F", "1c", "2/3", "1/3", 0.7481]], "relaxed_in": "r²SCAN+rVV10", "starting_structure": "a calculated one from the Alexandria database"}, "ground_state": {"method": "r²SCAN+rVV10", "program": "dft", "energy_above_hull_meV_per_atom": 23, "magnetic_order": "none"}, "notes_on_the_results": {"notes": ["The electrons' response keeps r²SCAN's own gap, which is about 1.5 eV on its k-mesh, though a mesh can miss the band edges. The cell is clamped, as above its acoustic resonances, so the part that a piezoelectric strain adds is left out."]}, "run_times": {"this_property": ["r²SCAN DFPT Raman tensors and χ⁽²⁾ with their ground state (3 atoms, 245 k-points, 968-point k-mesh for the density and further k-points of its own for the field's response): 18 s on 16 vCPUs (Intel Xeon).", "r²SCAN+rVV10 finite-difference Γ-point phonons with their ground state (3 atoms, 384 k-points): 17 s on 4 vCPUs (Intel Xeon).", "r²SCAN DFPT permittivity and Born charges with their ground state (3 atoms, 384 k-points, further k-points of its own for the field's response): 13 s on 4 vCPUs (Intel Xeon).", "Together these used 6.8 vCPU-minutes."]}}